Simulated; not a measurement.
{"formula": "RbCuO", "space_group": "I4/mmm", "property": "band gap under pressure", "method": {"name": "r²SCAN, from cells of slightly less and more volume with the shape and atoms relaxed, at 0 K", "program": "dft", "known_error": "In our tests of r²SCAN on nine mostly stiff crystals without moments, the gap's dE/d ln V was on average 1.0 eV from the measured one and its dE/dP 7 meV per GPa, though a soft crystal's error per GPa can be many times that."}, "notes": ["The remaining notes are on the crystal's structure and ground state.", "r²SCAN puts Cu's and Ag's filled d levels too high, so such a compound's gap is typically 0.8 to 1.5 eV too narrow, and can close."], "structure": {"cell": {"a": 9.477, "c": 5.822}, "sites": [["Rb", "8i", 0.3047, 0, 0], ["Cu", "8h", 0.3645, 0.3645, 0], ["O", "8j", 0.2286, 0.5, 0]], "relaxed_in": "r²SCAN", "starting_structure": "a measured one from the Crystallography Open Database"}, "values": {"gap_slope_with_pressure_meV_per_GPa": 46.3, "gap_slope_with_log_volume_eV": -1.43, "least_direct_gap_slope_with_log_volume_eV": -1.5, "hydrostatic_bulk_modulus_GPa": 30.9}, "ground_state": {"method": "r²SCAN", "program": "dft", "energy_above_hull_meV_per_atom": 0, "band_gap_eV": 1.49, "magnetic_order": "none"}, "notes_on_the_results": {"notes": ["With 2% less and more volume (steps of 0.02 in ln V), and the shape and atoms relaxed, the pressure changes by +0.64 and −0.59 GPa, which is a bulk modulus of 30.9 GPa. Each 1% of volume changes a by 0.33% and c by 0.34%.", "The r²SCAN gap changes by +26 meV when squeezed and by −31 meV when stretched, so dE/d ln V is −1.43 eV and dE/dP is 46.3 meV per GPa.", "The least direct gap changes by +28 meV when squeezed and by −32 meV when stretched, so its dE/d ln V is −1.50 eV and its dE/dP is 48.7 meV per GPa."]}, "run_times": {"this_property": ["r²SCAN relaxation in a fixed cell, 5 runs (12 atoms, 160 k-points): from 7 s (1 step) to 10 s (3 steps) on 16 vCPUs (AMD EPYC), summing to 44 s.", "r²SCAN single point with band energies, 3 runs (12 atoms, 32 k-points, bands at 34 k-points): 15 to 16 s each on 4 vCPUs (AMD EPYC), summing to 47 s.", "Together these used 15 vCPU-minutes."]}}